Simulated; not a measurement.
{"formula": "Li2Pt(IO3)6", "space_group": "P3", "property": "point defect", "of": {"defect": "interstitial Pt"}, "method": {"name": "DD-RSH-CAM supercell at one k-point, with the atoms held where r²SCAN left them after a search in PBEsol, and corrected for its size", "program": "VASP 6.6.1, with our DFT code for the band gap and the permittivities, and pydefect 0.10.1 for the correction"}, "notes": ["Charges from +4 to 0 were calculated, in a supercell of 81 atoms whose images lie 10.7 Å apart. There, at one mean-value k-point, away from Γ, VASP relaxed twelve defect structures with PBEsol, and then, with r²SCAN, the best at each charge that the defect held. A relaxation stops, often at its first step in the second functional, once it is predicted to gain under 4 meV more in the first or 8 meV in the second, and that gain is counted. One that runs out of steps may have up to 50 meV left. The size correction (after Kumagai and Oba) uses a static permittivity of 7.0 to 9.1 by axis.", "VASP then ran DD-RSH-CAM on five of the defect's structures and on the perfect cell, with the atoms held. Those are the states that were stable in r²SCAN or might become so, with any other spin that lay lowest in PBEsol but that neither of the two could hold, and the hybrid hasn't tested any other charge. The valence-band top is the perfect cell's highest level, moved by r²SCAN's step from its k-point to the true top, and the gap of 4.9 eV is DD-RSH-CAM's by our DFT code. These values leave out spin–orbit coupling, which narrows the ground state's gap by 0.04 eV. DD-RSH-CAM's share of exact exchange falls from 100% at short range to 24% at long range, which is the inverse of the crystal's electronic permittivity, and is half way between at 0.4 Å. Where a band edge is made of d levels whose shell isn't full, DD-RSH-CAM's gap can be far too wide: by 1 to 3 eV in the monoxides from MnO to NiO (Liu et al., 2020, J. Phys.: Condens. Matter 32, 015502). In our tests it is 0.7 eV too wide in TiO₂, whose shell is empty, and in LiCoO₂, whose cobalt has no moment, it is 6.5 eV where HSE06 gives 4.2.", "No charge more positive than +4 was calculated, though it may reach one, so a level may be missing. Each charge's spin was chosen at a k-point that splits degenerate levels, and in PBEsol unless another came close there, so a higher one may be the true one. Only its likeliest places were calculated, so a lower one may have been missed. Only the nearest neighbours are listed, so longer bonds may be left out.", "The remaining notes are on the crystal's structure and ground state.", "In our tests on compounds of Rh, Ir, Pd, Pt or Au with oxygen or a halogen, the gap in r²SCAN was typically 30 to 50% narrower than HSE06's, which may itself be too wide."], "caution": "Some of these results are doubtful; see the notes after them.", "values": {"host_band_gap_eV": 4.91, "stable_charges": [4, 3, 2, 1, 0], "further_charges_may_be_stable": true, "transition_levels": [{"charges": "+4/+3", "above_valence_band_eV": 1.17, "below_conduction_band_eV": 3.73}, {"charges": "+3/+2", "above_valence_band_eV": 1.81, "below_conduction_band_eV": 3.1}, {"charges": "+2/+1", "above_valence_band_eV": 2.77, "below_conduction_band_eV": 2.14}, {"charges": "+1/0", "above_valence_band_eV": 4.07, "below_conduction_band_eV": 0.84}]}, "structure": {"cell": {"a": 9.285, "c": 5.289}, "sites": [["Li", "1a", 0, 0, 0], ["Li", "1b", "1/3", "2/3", 0.4549], ["Pt", "1c", "2/3", "1/3", 0.553], ["I", "3d", 0.0072, 0.3612, 0.9132], ["I", "3d", 0.3048, 0.3024, 0.4236], ["O", "3d", 0.057, 0.2149, 0.7768], ["O", "3d", 0.1135, 0.5337, 0.6994], ["O", "3d", 0.1717, 0.7229, 0.2343], ["O", "3d", 0.2189, 0.1233, 0.2195], ["O", "3d", 0.463, 0.2088, 0.7655], ["O", "3d", 0.5294, 0.3875, 0.3231]], "relaxed_in": "r²SCAN", "starting_structure": "a guess, made by putting other elements into another crystal's structure, and relaxing or resizing it with learned potentials"}, "ground_state": {"method": "r²SCAN", "program": "our DFT code", "energy_above_hull_meV_per_atom": 0, "magnetic_order": "none"}, "notes_on_the_results": {"notes": ["As the Fermi level rises through the gap, the defect's charge goes from +4 to +3, then +2, then +1, then 0. (+4/+3) lies 1.17 eV above the valence-band top and 3.73 eV below the conduction-band bottom. (+3/+2) lies 1.81 eV above the valence-band top and 3.10 eV below the conduction-band bottom. (+2/+1) lies 2.77 eV above the valence-band top and 2.14 eV below the conduction-band bottom. (+1/0) lies 4.07 eV above the valence-band top and 0.84 eV below the conduction-band bottom. No negative state was found to be stable in the gap.", "Counting from the valence-band top, the study from r²SCAN's energies, in HSE06's gap of 3.5 eV, has (+4/+2) at 0.89 eV; (+2/+1) at 2.02 eV; (+1/0) at 2.57 eV. That puts (+4/+2) 2.65 eV, (+2/+1) 1.52 eV and (+1/0) 0.96 eV below HSE06's conduction-band bottom.", "At a charge of +4, it has 6 O at 2.02 to 2.07 Å, and one Li atom has moved 1.1 Å away from it. At a charge of +3, with one unpaired electron and 68% of the atoms' spin on one Pt, it has 6 O at 2.04 to 2.27 Å, and one Li atom has moved 1.0 Å away from it. At a charge of +2, it has 5 O at 2.03 to 2.46 Å, and one Li atom has moved 0.9 Å away from it. At a charge of +1, with one unpaired electron and 69% of the atoms' spin on one Pt, it has 5 O at 2.12 to 2.47 Å, and one Li atom has moved 0.8 Å away from it. At a charge of 0, it has 4 O at 2.05 to 2.31 Å, and one I atom has moved 0.8 Å towards it.", "At a charge of 0, DD-RSH-CAM leaves a force of 2.1 eV/Å, net of any in the perfect cell, on an atom, so that state might gain up to some tenths of an eV by relaxing.", "Where Pt has a partly filled d or f shell, its levels are less sure, since its structures and spins come from semilocal functionals, and a hybrid too can misplace such a shell. No run was made at a negative charge, since the search stops where PBEsol shows no level of the defect's own for more electrons, so such a state isn't ruled out."], "on_the_method": {"known_error": "This sort of defect wasn't checked systematically, but donors' levels deeper than 0.1 eV were 0.4 eV from measured ones on average, and anion vacancies' 0.2 eV."}}, "run_times": {"this_property": ["Our DFT code, r²SCAN DFPT permittivity and Born charges with their ground state (27 atoms, 36 k-points, further k-points of its own for the field's response): 33 s on 16 vCPUs (Intel Xeon).", "Our DFT code, RPA@r²SCAN dielectric matrix at one q-point with its ground state (27 atoms, 2 k-points, 1,647 empty bands, 150 eV screening cutoff): 99 s on 16 vCPUs (Intel Xeon).", "Our DFT code, DD-RSH-CAM single point (27 atoms, 36 k-points): 6.6 min on 16 vCPUs (Intel Xeon).", "Our DFT code, DD-RSH-CAM's screened stand-in single point with band energies, 2 runs (27 atoms, 36 k-points): 7.3 min (bands at 1 k-point) and 8.0 min (bands at 4 k-points) on 16 vCPUs (Intel Xeon).", "Our DFT code, r²SCAN single point (27 atoms, 36 k-points): 47 s on 4 vCPUs (Intel Xeon).", "Our DFT code, HSE06 single point with band energies (27 atoms, 36 k-points, bands at 4 k-points): 3.2 min on 16 vCPUs (AMD EPYC).", "Our DFT code, r²SCAN single point with band energies (27 atoms, 48 k-points, bands at 4 k-points): 47 s on 4 vCPUs (Intel Xeon).", "Our DFT code, r²SCAN DFPT Γ-point phonons, permittivity and Born charges with their ground state (27 atoms, 36 k-points, further k-points of its own for the field's response): 3.4 min on 16 vCPUs (Intel Xeon).", "pydefect, finite-size charge corrections, 18 runs: 2 s each on 4 vCPUs, summing to 36 s.", "Its runs, timed or not, include those on the perfect crystal, and the semilocal search for the defect's structures."]}}